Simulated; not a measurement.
{"material": "amorphous SiO₂/largely crystalline HfO₂ with an oxide layer of 50% B and 50% Ca", "family": "dipole layers between amorphous silica and largely crystalline hafnia", "design": {"dopant": "Ca", "codopant": "B", "share": 50}, "added_cations_1e14_per_cm2": {"B": 3.63, "Ca": 3.63}, "method": "Learned potentials made this structure. NEP89 quenched the two films, and PET-MAD relaxed them, and then, with every mass set to 25 u, melted the middle of the stack at 5000 K, held it at 3200 K for 4.5 ps, cooled it to 1400 K in 9 ps and then to 100 K, and relaxed it. r²SCAN at 500 eV (PAW, Γ point, dipole correction) then relaxed it for up to 12 steps, towards 0.12 eV/Å. Atoms tagged 0 stayed where the potentials put them, and those tagged 2 moved as one body. The undoped stacks' and crystalline oxides' values were calculated beforehand in the DFT code, with the same PAW files. A threshold shift is the vacuum step of a blank, which is the same stack with a layer of HfO₂, less this stack's.", "check_against_measurements": "This method missed its check: for six elements, differences between mean shifts were 0.32 V off, where 0.25 was allowed and predicting no change gives 0.44. That supports a large change's direction, and not its size. The other quantities are unchecked. No measured shift was compared for B. No measured shift was compared for Ca.", "limits": "There is no silicon channel, gate metal or fixed charge, and the layer was put at the interface by hand. The potentials have no explicit long-range electrostatics. PET-MAD's energies favour large dipoles more than r²SCAN's do, so it probably exaggerates differences between layers. The slab's free faces can set its gap. The melt's height is fixed by an assumed volume for each oxide, which the added thickness mostly repeats.", "note": "This is one small glass. Its step scatters from glass to glass by 0.6 to 1.2 V, depending on the layer, so only the mean of many is a prediction. A state's shares are as the DFT code divides it among the atoms, and another division would give other shares.", "zero_of_the_shifts": "The blank only adds HfO₂ to HfO₂, which should shift nothing, yet its vacuum step lies 0.26 ± 0.05 V from that of the stack with no layer, for an unknown cause. So the zero of these shifts is unsure by about that much, and those from the blank were mostly more negative than the measured ones.", "threshold_shift_of_all_cells_V": {"mean": -0.657, "standard_error": 0.076, "cells": 128, "mean_from_the_stack_with_no_layer": -0.392}, "r2SCAN": {"vacuum_step_hafnia_less_silica_eV": -0.52, "slab_gap_eV": 4.056, "highest_filled_state_shares": {"O": 0.93, "Si": 0.01, "Hf": 0.01, "Ca": 0.02, "B": 0.03}, "lowest_empty_state_shares": {"O": 0.54, "Si": 0.07, "Hf": 0.27, "Ca": 0.11, "B": 0.01}, "threshold_shift_V": -0.248, "largest_force_left_eV_per_angstrom": 0.054, "dopants": {"B": {"effective_coordination_number": 3.13, "oxygen_bond_angstrom": 1.392, "share_of_its_oxygens_on_Si": 0.46, "share_of_its_oxygens_on_Hf": 0.38}, "Ca": {"effective_coordination_number": 3.92, "oxygen_bond_angstrom": 2.279, "share_of_its_oxygens_on_Si": 0.67, "share_of_its_oxygens_on_Hf": 0.33}}, "Si_O_Si_bridges": 41, "oxygens_on_one_Si": 13, "O_O_bonds": 0}, "structure_from_the_learned_potentials": {"cell_angstrom": [10.5, 10.5, 29.0], "elements": "O Si Si O O Si Si O O Si O O O O O O Si Si O O O O O Si O O O O O Si O O Si Si Si O O O O O Si O Si O O Si O Si O O O O O O Si Si Si O Si O Si O O O O O Si Si Si O O O O O Hf O O O O O Hf O Hf O Hf O O O O Hf O O O O O Hf O Hf Hf O Hf O O Hf Hf O O O O Hf O O Hf O O Hf Hf O Hf Hf O Hf Hf O O O Hf O O O O Hf O Hf O O Hf Hf O O O O O O Ca Ca O O O B O B Ca B O O O B Ca O O O", "tags": "100010010110110111110011000011111010011100101100100110011100101100100111222212212121221211222221122221211212112212211212111111212112211222111111111111111111111111", "positions_angstrom": [[1.575, 2.401, 10.905], [0.858, 0.258, 6.722], [0.683, 7.931, 6.374], [0.767, 7.976, 8.005], [8.118, 3.27, 13.385], [5.648, 7.048, 6.629], [1.409, 3.101, 6.788], [5.412, 6.797, 12.972], [6.904, 7.275, 5.577], [4.188, 1.366, 11.293], [4.456, 5.069, 16.277], [8.52, 2.298, 8.25], [5.477, 0.469, 11.715], [2.79, 5.663, 17.712], [2.857, 6.079, 8.094], [2.891, 0.407, 11.934], [1.181, 5.283, 11.984], [6.065, 0.061, 16.122], [8.483, 7.75, 11.287], [2.05, 8.948, 10.222], [10.346, 3.455, 6.529], [1.143, 9.414, 5.84], [4.111, 2.813, 11.883], [9.28, 9.116, 11.355], [4.306, 6.373, 5.973], [8.108, 4.556, 7.028], [7.948, 8.412, 7.661], [8.141, 2.042, 5.777], [8.081, 10.238, 11.709], [7.828, 2.736, 9.625], [7.902, 5.313, 11.868], [1.343, 5.576, 10.362], [4.914, 7.133, 11.498], [8.178, 8.204, 6.041], [6.756, 0.128, 10.786], [1.36, 10.481, 8.245], [1.685, 6.778, 5.847], [3.719, 1.492, 9.724], [6.485, 9.482, 9.687], [2.061, 8.597, 12.853], [8.206, 0.493, 6.33], [6.148, 6.028, 7.777], [8.84, 3.992, 12.164], [6.993, 0.261, 7.425], [7.651, 6.522, 15.025], [2.842, 9.233, 11.605], [1.627, 2.932, 8.374], [8.802, 3.104, 6.853], [10.033, 9.446, 9.965], [5.395, 8.51, 7.358], [6.852, 3.969, 9.279], [8.854, 3.081, 10.8], [3.725, 6.464, 10.642], [9.749, 0.4, 6.845], [2.838, 5.842, 6.5], [2.586, 2.71, 9.654], [7.723, 6.464, 10.748], [6.194, 6.886, 10.514], [6.639, 9.308, 8.094], [1.596, 1.596, 6.154], [1.542, 1.702, 12.381], [2.412, 4.269, 6.215], [4.351, 8.7, 11.536], [6.926, 1.508, 10.046], [9.667, 7.594, 5.851], [8.064, 9.692, 5.336], [2.83, 5.58, 9.654], [0.899, 9.18, 9.096], [7.376, 5.182, 8.346], [8.354, 6.038, 9.312], [2.372, 2.5, 13.514], [3.423, 4.083, 9.656], [4.593, 6.554, 21.853], [4.262, 8.303, 23.664], [3.114, 10.054, 23.238], [7.071, 4.804, 23.618], [5.996, 4.81, 20.051], [9.516, 8.306, 23.661], [7.114, 10.057, 21.658], [3.608, 7.368, 16.328], [0.45, 1.304, 22.132], [0.752, 8.341, 19.988], [5.707, 4.803, 22.139], [6.262, 10.329, 17.81], [3.117, 3.053, 23.236], [1.819, 4.809, 23.614], [0.663, 4.685, 19.952], [7.12, 6.548, 21.656], [3.646, 10.138, 17.989], [7.404, 10.068, 19.524], [4.59, 3.054, 21.845], [4.588, 10.056, 21.853], [9.841, 6.557, 21.848], [1.818, 1.304, 23.604], [9.515, 4.809, 23.664], [2.198, 9.935, 19.481], [5.371, 9.103, 15.886], [8.37, 6.554, 23.241], [5.705, 1.306, 22.143], [9.513, 1.3, 23.66], [8.368, 3.055, 23.246], [0.674, 6.704, 12.654], [1.865, 3.058, 21.652], [2.091, 3.031, 19.541], [4.646, 4.679, 18.404], [7.12, 3.054, 21.66], [3.176, 8.037, 19.203], [9.841, 3.058, 21.856], [8.771, 2.891, 17.978], [9.97, 1.305, 18.47], [9.834, 10.054, 21.843], [7.074, 8.303, 23.61], [9.975, 4.638, 18.061], [1.865, 10.051, 21.651], [1.869, 6.553, 21.651], [7.412, 3.108, 19.517], [7.079, 6.636, 19.592], [4.259, 1.308, 23.664], [4.632, 8.379, 17.706], [3.117, 6.553, 23.239], [3.481, 2.966, 17.958], [4.707, 1.357, 18.384], [1.911, 6.445, 19.494], [9.113, 7.738, 16.474], [0.776, 2.968, 17.932], [0.831, 10.096, 18.003], [0.456, 4.808, 22.137], [7.267, 0.119, 15.069], [1.821, 8.306, 23.608], [5.991, 1.246, 19.989], [5.973, 8.462, 19.94], [8.368, 10.053, 23.24], [7.071, 1.308, 23.619], [10.004, 8.446, 18.124], [8.505, 1.321, 19.913], [4.261, 4.8, 23.659], [0.454, 8.307, 22.133], [5.703, 8.305, 22.14], [5.03, 1.308, 16.214], [3.207, 1.275, 19.813], [5.678, 6.577, 18.14], [0.715, 1.326, 20.029], [8.457, 8.132, 19.41], [3.255, 4.752, 19.903], [8.707, 1.185, 13.746], [6.245, 4.919, 14.118], [10.245, 8.91, 12.631], [0.353, 6.552, 18.187], [4.324, 3.886, 13.932], [3.402, 3.561, 12.972], [5.978, 3.105, 18.145], [3.564, 6.058, 16.625], [3.486, 2.907, 15.627], [8.663, 6.532, 15.936], [10.408, 4.346, 12.354], [2.557, 4.687, 12.514], [8.836, 10.19, 18.022], [0.818, 8.032, 12.737], [6.635, 8.29, 14.252], [0.201, 1.069, 12.831], [9.211, 5.346, 16.391], [8.391, 5.043, 19.283]]}, "structure_after_r2SCAN": {"cell_angstrom": [10.5, 10.5, 29.0], "elements": "O Si Si O O Si Si O O Si O O O O O O Si Si O O O O O Si O O O O O Si O O Si Si Si O O O O O Si O Si O O Si O Si O O O O O O Si Si Si O Si O Si O O O O O Si Si Si O O O O O Hf O O O O O Hf O Hf O Hf O O O O Hf O O O O O Hf O Hf Hf O Hf O O Hf Hf O O O O Hf O O Hf O O Hf Hf O Hf Hf O Hf Hf O O O Hf O O O O Hf O Hf O O Hf Hf O O O O O O Ca Ca O O O B O B Ca B O O O B Ca O O O", "tags": "100010010110110111110011000011111010011100101100100110011100101100100111222212212121221211222221122221211212112212211212111111212112211222111111111111111111111111", "positions_angstrom": [[1.584, 2.359, 10.879], [0.858, 0.258, 6.722], [0.683, 7.931, 6.374], [0.767, 7.976, 8.005], [8.129, 3.234, 13.36], [5.648, 7.048, 6.629], [1.409, 3.101, 6.788], [5.412, 6.736, 12.966], [6.904, 7.275, 5.577], [4.192, 1.323, 11.268], [4.472, 4.976, 16.244], [8.52, 2.298, 8.25], [5.482, 0.437, 11.699], [2.785, 5.56, 17.667], [2.857, 6.079, 8.094], [2.895, 0.365, 11.907], [1.199, 5.236, 11.975], [6.058, -0.008, 16.086], [8.467, 7.761, 11.27], [2.041, 8.915, 10.222], [10.346, 3.455, 6.529], [1.143, 9.414, 5.84], [4.116, 2.769, 11.856], [9.292, 9.109, 11.352], [4.306, 6.373, 5.973], [8.108, 4.556, 7.028], [7.948, 8.412, 7.661], [8.141, 2.042, 5.777], [8.1, 10.235, 11.704], [7.833, 2.738, 9.625], [7.952, 5.308, 11.862], [1.351, 5.515, 10.347], [4.917, 7.086, 11.498], [8.178, 8.204, 6.041], [6.776, 0.123, 10.786], [1.36, 10.481, 8.245], [1.685, 6.778, 5.847], [3.73, 1.456, 9.696], [6.504, 9.476, 9.686], [2.082, 8.561, 12.85], [8.206, 0.493, 6.33], [6.148, 6.028, 7.777], [8.864, 3.971, 12.158], [6.993, 0.261, 7.425], [7.669, 6.417, 14.986], [2.853, 9.191, 11.597], [1.627, 2.932, 8.374], [8.802, 3.104, 6.853], [10.03, 9.447, 9.955], [5.395, 8.51, 7.358], [6.852, 3.969, 9.279], [8.873, 3.084, 10.781], [3.725, 6.43, 10.635], [9.749, 0.4, 6.845], [2.838, 5.842, 6.5], [2.602, 2.681, 9.639], [7.737, 6.453, 10.747], [6.199, 6.843, 10.515], [6.639, 9.308, 8.094], [1.596, 1.596, 6.154], [1.539, 1.655, 12.353], [2.412, 4.269, 6.215], [4.36, 8.658, 11.521], [6.937, 1.508, 10.055], [9.667, 7.594, 5.851], [8.064, 9.692, 5.336], [2.837, 5.545, 9.644], [0.899, 9.18, 9.096], [7.376, 5.182, 8.346], [8.36, 6.035, 9.304], [2.363, 2.442, 13.49], [3.446, 4.052, 9.634], [4.609, 6.455, 21.806], [4.278, 8.205, 23.616], [3.13, 9.955, 23.191], [7.087, 4.705, 23.57], [6.014, 4.708, 20.003], [9.532, 8.208, 23.614], [7.13, 9.959, 21.611], [3.663, 7.285, 16.339], [0.466, 1.205, 22.084], [0.762, 8.25, 19.933], [5.723, 4.704, 22.092], [6.29, 10.289, 17.762], [3.133, 2.955, 23.188], [1.835, 4.711, 23.567], [0.674, 4.583, 19.896], [7.136, 6.449, 21.609], [3.675, 10.036, 17.985], [7.424, 9.979, 19.478], [4.606, 2.955, 21.798], [4.604, 9.958, 21.806], [9.857, 6.459, 21.801], [1.834, 1.205, 23.557], [9.531, 4.711, 23.617], [2.204, 9.848, 19.439], [5.391, 9.024, 15.879], [8.386, 6.456, 23.194], [5.721, 1.208, 22.095], [9.529, 1.201, 23.612], [8.384, 2.956, 23.199], [0.705, 6.663, 12.624], [1.881, 2.959, 21.604], [2.102, 2.942, 19.494], [4.663, 4.583, 18.363], [7.136, 2.956, 21.612], [3.19, 7.934, 19.178], [9.857, 2.959, 21.808], [8.774, 2.795, 17.941], [9.978, 1.208, 18.435], [9.85, 9.956, 21.796], [7.09, 8.205, 23.562], [9.988, 4.543, 18.014], [1.881, 9.952, 21.603], [1.885, 6.455, 21.604], [7.42, 3.009, 19.475], [7.106, 6.529, 19.549], [4.275, 1.21, 23.616], [4.681, 8.286, 17.731], [3.133, 6.454, 23.192], [3.49, 2.876, 17.919], [4.712, 1.268, 18.355], [1.922, 6.352, 19.449], [9.136, 7.644, 16.413], [0.786, 2.868, 17.873], [0.85, 9.998, 17.95], [0.472, 4.71, 22.089], [7.258, 0.051, 15.023], [1.837, 8.207, 23.561], [6.013, 1.154, 19.944], [5.98, 8.374, 19.852], [8.384, 9.955, 23.193], [7.087, 1.21, 23.571], [10.018, 8.347, 18.072], [8.529, 1.224, 19.876], [4.277, 4.701, 23.611], [0.47, 8.209, 22.086], [5.719, 8.207, 22.092], [5.005, 1.223, 16.166], [3.226, 1.195, 19.78], [5.712, 6.46, 18.098], [0.739, 1.223, 19.977], [8.469, 8.029, 19.348], [3.273, 4.661, 19.861], [8.723, 1.163, 13.783], [6.248, 4.841, 14.114], [10.266, 8.863, 12.609], [0.361, 6.454, 18.145], [4.33, 3.813, 13.916], [3.415, 3.51, 12.951], [5.99, 3.01, 18.103], [3.582, 5.972, 16.603], [3.458, 2.837, 15.607], [8.691, 6.432, 15.887], [10.433, 4.3, 12.364], [2.575, 4.633, 12.492], [8.848, 10.096, 17.975], [0.842, 7.99, 12.714], [6.656, 8.203, 14.276], [0.19, 1.016, 12.768], [9.246, 5.242, 16.327], [8.407, 4.951, 19.23]]}, "run_times": ["melt and quench of 2 cells with the learned potential PET-MAD, 64 runs (162 atoms): 2,116 to 6,489 s each on 4 vCPUs (AMD EPYC, Intel Xeon).", "r²SCAN relaxation, 128 runs (162 atoms): 113 to 1,052 s each on 16 vCPUs (AMD EPYC, Intel Xeon).", "HSE06 single point, 4 runs (162 atoms): 430 to 796 s each on 16 vCPUs (AMD EPYC, Intel Xeon)."]}